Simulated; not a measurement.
{"formula": "Zr4AuGaC2", "space_group": "P-6m2", "property": "relaxed structure and formation energy", "method": {"name": "r²SCAN", "program": "dft", "known_error": "On alloys and other crystals with few anions or none in our tests, it missed measured formation enthalpies by 0.05 eV per atom and volumes by 1.5% on average. Its competing phases and elements may have used any of our builds. Put on one zero, their energies agreed within 0.13 meV per atom in nine of ten, but about one magnetic run in fifty ended in another state."}, "notes": ["A learned potential took the relaxation's first steps, and DFT finished it. No distortion of lower symmetry was looked for, except any that an order of spins or orbitals brings, so the crystal may be unstable against one.", "The values with spin–orbit coupling rest on a further run, with no atom moved. All the others leave it out.", "The hull is built from a list of measured and predicted phases of these elements, in the same method. Most of those were relaxed by a learned potential and then loosely by DFT, which in a few left the potential's cell as it was.", "In our tests the cohesive energies of 22 transition metals missed by 0.4 eV per atom on average, and a compound carries its elements' errors in proportion.", "The states at the Fermi level are averaged over about 0.1 eV.", "A label such as Zr1 counts that element's sites, in the structure's order.", "Our list of phases has no other structure of this formula, so none was compared."], "structure": {"cell": {"a": 3.333, "c": 14.132}, "sites": [["Zr", "2g", 0, 0, 0.3399], ["Zr", "2h", "1/3", "2/3", 0.1587], ["Au", "1a", 0, 0, 0], ["Ga", "1d", "1/3", "2/3", 0.5], ["C", "2i", "2/3", "1/3", 0.2507]], "relaxed_in": "r²SCAN", "before_relaxation": {"source": "a calculated one from the Open Quantum Materials Database", "space_group": "P-6m2", "cell": {"a": 3.336, "c": 14.256}, "sites": [["Zr", "2g", 0, 0, 0.3403], ["Zr", "2h", "1/3", "2/3", 0.1604], ["Au", "1a", 0, 0, 0], ["Ga", "1d", "1/3", "2/3", 0.5], ["C", "2i", "2/3", "1/3", 0.2516]]}}, "values": {"formation_energy_eV_per_atom": -0.792, "energy_above_hull_meV_per_atom": 59, "cohesive_energy_eV_per_atom": 6.32, "band_gap_eV": 0.0, "states_at_fermi_level_per_eV_per_atom": 0.63, "unenhanced_sommerfeld_coefficient_mJ_per_K2_per_mol_of_atoms": 1.49, "density_g_per_cm3": 8.01, "volume_Å3_per_atom": 16.99, "magnetic_order": "none", "formation_energy_with_spin_orbit_eV_per_atom": -0.8, "band_gap_with_spin_orbit_eV": 0.0, "states_at_fermi_level_with_spin_orbit_per_eV_per_atom": 0.65, "dimensions_of_bonding": 3, "is_polar": false, "nearest_neighbours_Å": {"Zr–C": 2.3, "Zr–Au": 2.96, "Zr–Ga": 2.97}, "neighbours": {"Zr1": "3 C at 2.30 Å, 3 Ga at 2.97 Å and 9 Zr (3 at 3.20 and 6 at 3.33 Å)", "Zr2": "3 C at 2.32 Å, 3 Au at 2.96 Å and 9 Zr (3 at 3.20 and 6 at 3.33 Å)", "Au": "6 Zr at 2.96 Å and 6 Au at 3.33 Å [anticuboctahedron]", "Ga": "6 Zr at 2.97 Å and 6 Ga at 3.33 Å [anticuboctahedron]", "C": "6 Zr (3 at 2.30 and 3 at 2.32 Å) [CZr₆ octahedron]"}, "lowest_mixture_of_other_formulas": [{"formula": "Zr2AuC", "space_group": "Cmcm", "share_of_atoms": 0.5, "formation_energy_eV_per_atom": -0.834, "structure_is_from": "OQMD"}, {"formula": "Zr4GaC3", "space_group": "P6_3/mmc", "share_of_atoms": 0.333, "formation_energy_eV_per_atom": -0.941, "structure_is_from": "OQMD"}, {"formula": "ZrGa", "space_group": "I4_1/amd", "share_of_atoms": 0.167, "formation_energy_eV_per_atom": -0.724, "structure_is_from": "the Materials Project"}], "energy_above_that_mixture_meV_per_atom": 59}, "notes_on_the_results": {"notes": ["Through its 3 C, each Zr shares edges with 3 Zr, and corners with 9 Zr (Zr–C–Zr 92 to 179°). That count leaves out Au and Ga.", "The formation energy is relative to ω-Zr (lower in r²SCAN than its usual form), fcc Au, α-Ga and graphite.", "Weak moments appear on a coarse mesh of k-points, but not on the finest."]}, "run_times": {"relaxation_and_ground_state": ["The learned potential PET-MAD, first guess at the structure, which DFT may not use (8 atoms): 12 s on 4 vCPUs (AMD EPYC).", "r²SCAN single point, 14 runs (8 atoms): from 8 s (363 k-points, light settings) to 51 s (900 k-points, spin-polarised) on 4 vCPUs (AMD EPYC), summing to 5.9 min.", "r²SCAN single point, 3 runs (16 atoms, spin-polarised, light settings): from 19 s (162 k-points) to 31 s (288 k-points) on 16 vCPUs (AMD EPYC), summing to 71 s.", "r²SCAN relaxation, 2 runs (8 atoms): 12 s (900 k-points, 4 steps) and 17 s (363 k-points, spin-polarised, 6 steps) on 16 vCPUs (AMD EPYC).", "r²SCAN relaxation (8 atoms, 363 k-points, 4 steps): 18 s on 4 vCPUs (AMD EPYC).", "r²SCAN single point with band energies (8 atoms, 432 k-points, bands at 150 k-points): 29 s on 4 vCPUs (AMD EPYC).", "r²SCAN single point with density of states (8 atoms, 162 k-points, 1,296-point k-mesh for the density of states): 21 s on 4 vCPUs (AMD EPYC).", "r²SCAN+SOC single point with density of states (8 atoms, 162 k-points, 1,296-point k-mesh for the density of states): 18 s on 16 vCPUs (AMD EPYC).", "Together these used 61 vCPU-minutes."]}}